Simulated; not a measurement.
{"formula": "AcMgON", "space_group": "Pca2_1", "property": "relaxed structure and formation energy", "method": {"name": "r²SCAN", "program": "dft", "known_error": "On compounds other than oxides and halides in our tests, it missed measured formation enthalpies by 0.06 eV per atom and volumes by 1.6% on average."}, "notes": ["A learned potential took the relaxation's first steps, and DFT finished it. No distortion of lower symmetry was looked for, except any that an order of spins or orbitals brings, so the crystal may be unstable against one.", "The values with spin–orbit coupling rest on a further run, with no atom moved. All the others leave it out.", "The hull is built from a list of measured and predicted phases of these elements, in the same method. Most of those were relaxed by a learned potential and then loosely by DFT, which in a few left the potential's cell as it was.", "The formation energy is relative to hcp Mg, fcc Ac, O₂ molecules and N₂ molecules.", "Our list of phases has no other structure of this formula, so none was compared.", "Actinium has no stable isotope, so this crystal is radioactive.", "The gap in r²SCAN is typically 20 to 30% too narrow, by our tests.", "With spin–orbit coupling a gap in r²SCAN is usually too narrow, so it needn't be nearer the real one than the gap without."], "structure": {"cell": {"a": 5.824, "b": 8.218, "c": 5.557}, "sites": [["Mg", "4a", 0.0613, 0.0984, 0], ["Ac", "4a", 0.0202, 0.6604, 0.0092], ["O", "4a", 0.1323, 0.0677, 0.6536], ["N", "4a", 0.0352, 0.6511, 0.528]], "relaxed_in": "r²SCAN", "before_relaxation": {"source": "a calculated one from the Open Quantum Materials Database", "space_group": "Pca2_1", "cell": {"a": 5.89, "b": 8.048, "c": 5.572}, "sites": [["Mg", "4a", 0.061, 0.0996, 0], ["Ac", "4a", 0.0241, 0.6614, 0.0041], ["O", "4a", 0.1365, 0.066, 0.6561], ["N", "4a", 0.0411, 0.6491, 0.5277]]}}, "values": {"formation_energy_eV_per_atom": -2.067, "energy_above_hull_meV_per_atom": 65, "cohesive_energy_eV_per_atom": 5.28, "band_gap_eV": 1.51, "gap_is_direct": false, "least_direct_gap_eV": 1.52, "density_g_per_cm3": 7.03, "volume_Å3_per_atom": 16.62, "magnetic_order": "none", "formation_energy_with_spin_orbit_eV_per_atom": -2.067, "band_gap_with_spin_orbit_eV": 1.35, "least_direct_gap_with_spin_orbit_eV": 1.37, "dimensions_of_bonding": 3, "is_polar": true, "nearest_neighbours_Å": {"Mg–O": 1.97, "Mg–N": 2.14, "Ac–O": 2.53}, "neighbours": {"Mg": "3 O (1 at 1.97 and 2 at 1.99 Å) and 1 N at 2.14 Å [MgO₃N tetrahedron, angles 102 to 119°]", "Ac": "1 O at 2.53 Å and 5 N (4 at 2.58 to 2.89 and 1 at 3.24 Å) [AcON₅ octahedron, uneven bonds, angles 70 to 111°]", "O": "3 Mg (1 at 1.97 and 2 at 1.99 Å) and 1 Ac at 2.53 Å", "N": "1 Mg at 2.14 Å and 5 Ac (4 at 2.58 to 2.89 and 1 at 3.24 Å)"}, "shortest_distances_of_other_pairs_Å": {"Mg–Mg": 3.29, "Mg–Ac": 3.33, "Ac–Ac": 3.84}, "lowest_mixture_of_other_formulas": [{"formula": "AcN", "space_group": "P6_3mc", "share_of_atoms": 0.5, "formation_energy_eV_per_atom": -1.291, "structure_is_from": "the Materials Project"}, {"formula": "MgO", "space_group": "Fm-3m", "share_of_atoms": 0.5, "formation_energy_eV_per_atom": -2.973, "structure_is_from": "the Materials Project"}], "energy_above_that_mixture_meV_per_atom": 65}, "notes_on_the_results": {"notes": ["Through its 3 O and 1 N, Mg shares edges with 2 Ac, and corners with 6 Mg (Mg–O–Mg 113 to 126°) and 4 Ac. Through its 1 O and 5 N, Ac shares edges with 2 Mg and 8 Ac, and corners with 4 Mg and 4 Ac (Ac–N–Ac 175°).", "No moments survive from a start with parallel spins.", "The band gap is indirect, from Γ to the zone-boundary point k = (0, 0.5, 0). The least direct gap lies at Γ. Here k is in the reciprocal axes of the conventional cell."]}, "run_times": {"relaxation_and_ground_state": ["The learned potential PET-MAD, first guess at the structure, which DFT may not use (16 atoms): 8 s on 4 vCPUs (AMD EPYC).", "r²SCAN single point, 3 runs (16 atoms): from 15 s (24 k-points) to 71 s (36 k-points, spin-polarised) on 4 vCPUs (Intel Xeon), summing to 2.1 min.", "r²SCAN relaxation (16 atoms, 36 k-points, 8 steps): 2.2 min on 4 vCPUs (Intel Xeon).", "r²SCAN single point with band energies (16 atoms, 36 k-points, bands at 73 k-points): 31 s on 16 vCPUs (Intel Xeon).", "r²SCAN single point with band energies (16 atoms, 36 k-points, bands at 9 k-points): 25 s on 4 vCPUs (Intel Xeon).", "r²SCAN+SOC single point with band energies, 2 runs (16 atoms, 24 k-points): 66 s (bands at 12 k-points) and 7.0 min (with a search for the band edges over many further k-points) on 16 vCPUs (Intel Xeon).", "Together these used 2.6 vCPU-hours."]}}